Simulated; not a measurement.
{"formula": "Ba2(C2O4)2·7H2O", "space_group": "C2/c", "property": "refractive index and optical absorption", "method": {"name": "r²SCAN+rVV10 by independent particles, moved to HSE06's gap, without excitons, local fields, phonons or spin–orbit coupling", "program": "dft", "known_error": "In our tests on 54 crystals with direct gaps over 1.2 eV, it missed the refractive index measured below the gap by 3% on average, while Abbe numbers were about a quarter too high, and absorption near the edge was often only half the measured."}, "notes": ["Local fields would lower the index and the absorption most for light polarised perpendicular to its layers. In our tests on four layered semiconductors, that index less the one within the layers was 0.2 to 0.6 too high, so a large birefringence may be half the real one, and a small one many times too small or of the wrong sign.", "Coordinates of k are in the reciprocal axes of the conventional cell.", "The remaining notes are on the crystal's structure and ground state.", "The gap in r²SCAN+rVV10 is typically 20 to 30% too narrow, by our tests."], "values": {"refractive_index_at_long_wavelengths": 1.58, "electronic_permittivity": 2.49, "refractive_index_at_589_nm": 1.59, "refractive_index_at_589_nm_by_polarisation": {"along b": 1.53, "at 27° from a": 1.55, "at 50° from c": 1.69}, "birefringence_at_long_wavelengths": 0.143, "birefringence_at_589_nm": 0.152, "abbe_number": 60, "onset_of_direct_absorption_at_1_per_μm_eV": 5.63, "onset_above_band_gap_eV": 0.18, "onset_of_direct_absorption_at_10_per_μm_eV": 6.58, "direct_absorption_at_589_nm_per_μm": 0, "efficiency_of_an_ideal_solar_cell_0.5_μm_thick_by_direct_absorption_percent": 0.0}, "structure": {"cell": {"a": 13.329, "b": 7.482, "c": 14.893, "beta": 113.34}, "sites": [["Ba", "8f", 0.179, 0.0591, 0.2798], ["H", "8f", 0.0185, 0.3833, 0.3058], ["H", "8f", 0.024, 0.0943, 0.415], ["H", "8f", 0.0273, 0.1101, 0.9066], ["H", "8f", 0.0625, 0.3441, 0.6858], ["H", "8f", 0.121, 0.3625, 0.7981], ["H", "8f", 0.1409, 0.1746, 0.5802], ["H", "8f", 0.2387, 0.0769, 0.5715], ["C", "8f", 0.0877, 0.3219, 0.0471], ["C", "8f", 0.1299, 0.4256, 0.9783], ["O", "4e", 0, 0.3029, 0.25], ["O", "8f", -0.0024, 0.2416, 0.0066], ["O", "8f", 0.0282, -0.0019, 0.3709], ["O", "8f", 0.0713, 0.4198, 0.8878], ["O", "8f", 0.1303, 0.3121, 0.7411], ["O", "8f", 0.1467, 0.3227, 0.1363], ["O", "8f", 0.2113, 0.1219, 0.62], ["O", "8f", 0.2197, 0.5036, 0.0171]], "relaxed_in": "r²SCAN+rVV10", "starting_structure": "a calculated one from the Materials Project"}, "ground_state": {"method": "r²SCAN+rVV10", "program": "dft", "energy_above_hull_meV_per_atom": 24, "magnetic_order": "none"}, "notes_on_the_results": {"notes": ["Every transition is moved up by 1.34 eV, which makes the least direct gap 5.45 eV, as in HSE06. That is also its band gap, to within 0.02 eV.", "The transition across r²SCAN+rVV10's least direct gap, at a point near k = (0.85, 0.01, −0.43), is forbidden or nearly so: its Kane energy 2|p|²/m is under 0.01 eV. The first transition at that point whose mean Kane energy is 1 eV or more lies 1.16 eV higher.", "The polarisations' onsets lie close together: their spread, from where one reaches 1 per μm to where all do, is 0.06 eV.", "Up to 12 eV, the mean ε₂, smoothed by 0.1 eV, has peaks of 2.5 at 6.9 eV and 2.7 at 10.2 eV.", "The onsets share the error of HSE06's gap. In our tests on crystals other than halides to which it gave 4 to 6 eV, HSE06 missed 14 measured band gaps by 0.4 eV on average, nearly always too narrow, and 28 edges of absorption by as much, either way."]}, "run_times": {"this_property": ["HSE06 single point with band energies (70 atoms, 15 k-points, bands at 7 k-points): 36 s on 32 vCPUs (AMD EPYC).", "r²SCAN+rVV10 single point with independent-particle optics (70 atoms, 30 k-points, 327 bands, k·p interpolation between the k-points): 61 s on 16 vCPUs (AMD EPYC).", "r²SCAN+rVV10 single point with independent-particle optics (70 atoms, 30 k-points, 1 k-point for the optics, 125 empty bands): 25 s on 16 vCPUs (AMD EPYC).", "Together these used 42 vCPU-minutes."]}}